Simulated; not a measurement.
{"formula": "SbSBr", "space_group": "Pnma", "property": "relaxed structure and ground state", "method": {"name": "PBE0", "program": "dft", "in_general": "The crystal is relaxed with density functional theory in a plane-wave PAW code, using PBE0, a hybrid functional with a quarter of exact exchange, with spin. DFT starts from a learned potential's guess (PET-MAD or PET-OMat) where that lies near the starting structure, and from the starting structure too where the guess goes far. A few collinear magnetic orders are tried wherever a moment survives, and the relaxation keeps the starting symmetry unless such an order lowers it. All this is at 0 K, for perfectly ordered crystals, without zero-point energy, spin–orbit coupling, a Hubbard U or long-range dispersion forces. Here r²SCAN relaxes each crystal first and searches its magnetic orders. PBE0 then relaxes it again on a coarser k-mesh, and its energy is corrected to the usual mesh by the change that r²SCAN shows between the two. In HSE06, where we tested it, that leaves an error of about 2 meV per atom in an insulator, and up to 20 in a metal. Where both functionals give a crystal no moments and a gap of over 0.15 eV, and r²SCAN shows that the coarser mesh displaces its structure, that is corrected in the same way.", "caveats": ["Here k is in the reciprocal axes of the conventional cell. PBE0 is meant for wide gaps. In our tests, those that it put under 5 eV were 0.5 eV too wide on average, though ZnO's and AgCl's were a little too narrow."]}, "values": {"volume_Å3_per_atom": 29.61, "density_g_per_cm3": 4.37, "formation_energy_eV_per_atom": -0.47, "band_gap_eV": 3.15, "least_direct_gap_eV": 3.17, "magnetic_order": "none"}, "structure": {"cell": {"a": 8.541, "b": 3.96, "c": 10.506}, "sites": [["Sb", "4c", 0.1023, 0.25, 0.1301], ["S", "4c", 0.3394, 0.25, 0.4663], ["Br", "4c", 0.0338, 0.25, 0.6996]], "relaxed_in": "PBE0", "starting_structure": "a measured one from the Crystallography Open Database", "before_relaxation": {"space_group": "Pnma", "cell": {"a": 8.178, "b": 3.934, "c": 9.7}, "sites": [["Sb", "4c", 0.1231, 0.25, 0.1321], ["S", "4c", 0.337, 0.25, 0.4518], ["Br", "4c", 0.0132, 0.25, 0.6768]]}}, "measured": ["Measured at an unlisted temperature: a = 8.178 Å, b = 3.934 Å and c = 9.700 Å (Inushima, Journal of Physics and Chemistry of Solids 60, 587, 1999; COD 1521208). The relaxed volume is 13.9% larger. In the measured cell, the relaxed fractional coordinates put every atom within 0.28 Å of its measured place."], "notes_on_the_results": {"notes": ["Relaxed SbSBr: space group Pnma, 12 atoms in the primitive cell, 29.61 Å³ per atom, 4.37 g/cm³", "Neighbours: Sb has 3 S (1 at 2.46 and 2 at 2.67 Å) and 2 Br at 2.91 Å. S has 3 Sb (1 at 2.46 and 2 at 2.67 Å). Br has 2 Sb at 2.91 Å (86° apart). The shortest Sb–Sb distance is 3.80 Å.", "The strongest bonds, judged by their lengths, form chains, and the shortest contact between those is S–Br at 3.58 Å.", "Formation energy: −0.470 eV per atom, from rhombohedral Sb (space group R-3m), orthorhombic S₈ (space group Fddd) and solid Br₂ (space group Cmce).", "Magnetism: no moments.", "r²SCAN had relaxed the crystal to 28.33 Å³ per atom.", "Band gap (PBE0): 3.15 eV, indirect, from a point near k = (0.22, 0, 0) to Γ. At their nearest, the two edges' k-points lie 0.16 Å⁻¹ apart. The least direct gap is 3.17 eV, at Γ. On this structure r²SCAN's gap is 2.03 eV, and its least direct gap is 2.05 eV. Here k is in the reciprocal axes of the conventional cell. PBE0 is meant for wide gaps. In our tests, those that it put under 5 eV were 0.5 eV too wide on average, though ZnO's and AgCl's were a little too narrow."]}, "run_times": {"this_calculation": ["r²SCAN single point, 3 runs (12 atoms): from 10 s (36 k-points, spin-polarised) to 24 s (120 k-points) on 4 vCPUs, summing to 47 s.", "r²SCAN relaxation (12 atoms, 36 k-points, 8 steps): 9 s on 4 vCPUs (AMD EPYC).", "r²SCAN relaxation (12 atoms, 120 k-points, 2 steps): 13 s on 16 vCPUs (AMD EPYC).", "PBE0 relaxation (12 atoms, 20 k-points, 10 steps): 57 s on 16 vCPUs (AMD EPYC).", "r²SCAN single point with band energies (12 atoms, 36 k-points, bands at 67 k-points): 7 s on 16 vCPUs (Intel Xeon).", "r²SCAN single point with band energies, 2 runs (12 atoms, 36 k-points): 19 s (bands at 7 k-points) and 26 s (bands at 33 k-points) on 4 vCPUs (Intel Xeon).", "PBE0 single point with band energies (12 atoms, 32 k-points, bands at 5 k-points): 31 s on 16 vCPUs (Intel Xeon).", "Together these used 36 vCPU-minutes."]}}